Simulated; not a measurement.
{"formula": "Mg4Ir7Si6", "space_group": "Im-3m", "property": "optical response and colour of a metal", "method": {"name": "r²SCAN", "program": "dft", "known_error": "In our tests on 21 metals, its reflectance near 633 nm missed the measured one by 4 percentage points in the median, but by 19 to 28 in copper, TiN and AuAl₂, and in an earlier test by 38 in VN."}, "notes": ["The spectrum is that of independent particles, without local fields or spin–orbit coupling. The free electrons' damping isn't calculated, but taken as 0.1 eV. The transitions between bands are smeared by 0.1 eV, and their lifetimes, which would smooth peaks and dips, are left out.", "A reflectance is a flat surface's at normal incidence, and the colour is that of its mirror reflection in daylight. They and ε are means over polarisations. The film is free-standing and has that mean ε, and the sunlight is AM1.5G. The sphere is far smaller than the wavelength, and a value for a range is a mean over photon energy. The dip is the lowest clear local minimum from 390 to 750 nm, and its place is only rough.", "The lowest plasmon is taken as the first energy at which ε₁ rises through zero with an ε₂ under 2, or under 5 if that zero is sharp. The strongest peak of energy loss can lie far higher. Over 8 eV ε₁ often grazes zero, so the plasmon can be many eV wide, and another zero could have counted. Its energy hasn't been tested against measurement."], "values": {"unscreened_plasma_energy_of_free_electrons_eV": 2.76, "lowest_plasmon_eV": 21.51, "interband_onset_eV": null, "reflectance_percent": {"450 nm": 41, "550 nm": 43, "633 nm": 41, "650 nm": 41}, "permittivity_at_633_nm": {"ε1": 9.5, "ε2": 13}, "dip_in_reflectance": {"wavelength_nm": 490, "reflectance_percent": 36}, "interband_ε2": {"0.5 eV": 46, "0.75 eV": 24, "1 eV": 18, "1.25 eV": 13, "1.5 eV": 12, "2 eV": 13, "3 eV": 15, "5 eV": 8.6}, "colour_CIELAB": {"L*": 70, "a*": 2, "b*": 1, "C*": 2}, "sunlight_absorbed_by_an_opaque_piece_percent": 55, "daylight_through_a_10_nm_film_percent": 32, "absorption_of_a_small_sphere_in_water_um2_per_um3": {"400 to 700 nm": 10, "700 to 1350 nm": 6.6}, "mean_interband_ε2_from_800_to_2500_nm": 20}, "structure": {"cell": {"a": 7.955}, "sites": [["Mg", "8c", 0.25, 0.25, 0.25], ["Ir", "2a", 0, 0, 0], ["Ir", "12d", 0.25, 0, 0.5], ["Si", "12e", 0.3137, 0, 0]], "relaxed_in": "r²SCAN", "starting_structure": "a calculated one from the Alexandria database"}, "ground_state": {"method": "r²SCAN", "program": "dft", "energy_above_hull_meV_per_atom": 74, "magnetic_order": "none"}, "notes_on_the_results": {"notes": ["The mean ε₁ first rises through zero at 0.91 eV, but with an ε₂ of 19 that is too damped to count as a plasmon. The lowest zero that is sharp, or has little loss, is the plasmon at 21.51 eV.", "Up to 8 eV, the mean ε₂ of the transitions between bands has a local peak of 19 at 3.7 eV. It is already over 1 at 0.3 eV, the lowest energy that is looked at, so no onset is given. A clear window, in which it stays under 1 just above the plasmon, is looked for only where the plasmon lies under 5 eV.", "Between 0.5 and 5 eV, a small sphere of it in water absorbs with its most prominent peak at 2.36 eV, where its cross-section for each volume is 12 μm² per μm³ and ε is 6.6 + 12i. By 5 eV that cross-section has risen further, to 47. The sphere's plasmon needs ε₁ near −3.5 and a small ε₂."]}, "run_times": {"this_property": ["r²SCAN single point with independent-particle optics (17 atoms, 7×7×7 k-mesh, 205 bands, k·p interpolation between the k-points): 84 s on 4 vCPUs (AMD EPYC)."]}}